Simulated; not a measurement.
{"formula": "Sc3RuSi3", "space_group": "Pnma", "property": "electric field gradients and quadrupole couplings", "method": {"name": "r²SCAN", "program": "dft", "known_error": "In our tests on 74 crystals, 83 quadrupole couplings of various elements lay typically 10% from the measured ones, and within 25% four times in five, though small ones can be far off."}, "notes": ["The gradients are for atoms at rest. Vzz is the tensor's principal value of largest size. A coupling is the size of eQVzz/h, for the isotope's tabulated quadrupole moment Q (Stone, IAEA, INDC(NDS)-0833, 2021). A site's number counts its element's sites in the structure's order."], "caution": "Some of these results are doubtful; see the notes after them.", "structure": {"cell": {"a": 11.701, "b": 3.988, "c": 10.267}, "sites": [["Sc", "4c", 0.0195, 0.25, 0.1226], ["Sc", "4c", 0.1049, 0.25, 0.4212], ["Sc", "4c", 0.2982, 0.25, 0.1605], ["Ru", "4c", 0.1778, 0.25, 0.89], ["Si", "4c", 0.0449, 0.25, 0.6949], ["Si", "4c", 0.3225, 0.25, 0.514], ["Si", "4c", 0.3424, 0.25, 0.7516]], "relaxed_in": "r²SCAN", "starting_structure": "a calculated one from the Materials Project"}, "values": {"sites": {"Sc1": {"Vzz_1e21_V_per_m2": -1.36, "asymmetry": 0.76, "Vzz_axis": "at 13° to its shortest bond (to Si)", "isotope": "45Sc", "quadrupole_coupling_size_MHz": 7.22, "highest_NQR_line_MHz": 1.45}, "Sc2": {"Vzz_1e21_V_per_m2": 1.84, "asymmetry": 0.98, "isotope": "45Sc", "quadrupole_coupling_size_MHz": 9.8, "highest_NQR_line_MHz": 1.88}, "Sc3": {"Vzz_1e21_V_per_m2": 1.31, "asymmetry": 0.17, "Vzz_axis": "at 63° to its shortest bond (to Si)", "isotope": "45Sc", "quadrupole_coupling_size_MHz": 6.97, "highest_NQR_line_MHz": 1.49}, "Ru": {"Vzz_1e21_V_per_m2": -1.78, "asymmetry": 0.37, "isotope": "101Ru", "quadrupole_coupling_size_MHz": 19.8, "highest_NQR_line_MHz": 5.8}, "Si1": {"Vzz_1e21_V_per_m2": 2.55, "asymmetry": 0.11}, "Si2": {"Vzz_1e21_V_per_m2": 2.44, "asymmetry": 0.94}, "Si3": {"Vzz_1e21_V_per_m2": 2.81, "asymmetry": 0.44}}}, "ground_state": {"method": "r²SCAN", "program": "dft", "energy_above_hull_meV_per_atom": 0, "magnetic_order": "none"}, "notes_on_the_results": {"notes": ["At Ru, Si1, Si2 and Si3, a coarser mesh of k-points may change the gradient by up to a quarter, or by 0.04 × 10²¹ V/m² where it is small.", "Where the asymmetry is near 1, Vzz's sign and axis say little."]}, "run_times": {"this_property": ["r²SCAN single point with electric field gradients, 2 runs (28 atoms): 15 s (108 k-points) and 19 s (216 k-points) on 16 vCPUs (AMD EPYC)."]}}